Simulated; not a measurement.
{"formula": "Ni7SbP2", "space_group": "I4/mmm", "property": "Bader charges", "method": {"name": "r²SCAN, with Bader's analysis of the density", "program": "our DFT code", "known_error": "In our tests on over 100 crystals, our DFT code's and VASP's mean charges of an element differed by 0.01 e in the median, and by about 0.3 e at most, in perchlorates, where our DFT code's match a calculation with all the electrons."}, "notes": ["Sites are numbered by element in the order of the structure's list, and are given only where an element's atoms differ by 0.05 e or more.", "A Bader charge is not an oxidation state: in a salt it's usually smaller, and in an alloy it also counts how the atoms share the space.", "Our own script averages the atoms' charges, and gives any maximum of the density on a bond between two like atoms of a non-metal or metalloid to those atoms.", "Electrons between the atoms, as in an electride, count as an atom's unless the density has a maximum there.", "The values leave out spin–orbit coupling."], "structure": {"cell": {"a": 3.694, "c": 17.633}, "sites": [["Ni", "2a", 0, 0, 0], ["Ni", "4d", 0, 0.5, 0.25], ["Ni", "8g", 0, 0.5, 0.1057], ["Sb", "2b", 0, 0, 0.5], ["P", "4e", 0, 0, 0.1753]], "relaxed_in": "r²SCAN", "starting_structure": "a calculated one from the Alexandria database"}, "values": {"mean_charges_e": {"Ni": 0.08, "Sb": 0.25, "P": -0.39}, "charges_of_unlike_sites_e": {"Ni1": -0.08, "Ni2": 0.22, "Ni3": 0.04}, "mean_basin_volumes_Å3": {"Ni": 11.0, "Sb": 16.7, "P": 13.1}}, "ground_state": {"method": "r²SCAN", "program": "our DFT code", "energy_above_hull_meV_per_atom": 13, "magnetic_order": "none"}, "run_times": {"this_property": ["Our DFT code, r²SCAN single point with Bader charges (10 atoms, 800 k-points): 39 s on 4 vCPUs (AMD EPYC)."]}}